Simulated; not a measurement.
{"formula": "Li8N2Te", "space_group": "I4_1md", "property": "dielectric response", "method": {"name": "r²SCAN perturbation theory, at 0 K", "program": "dft", "known_error": "In our tests against measurements, in r²SCAN, electronic permittivities of main-group and closed-shell compounds were typically 4% too high (65 crystals), and static ones under 20 were 4% off (85, mostly measured at room temperature)."}, "notes": ["The indices and the reflectance, at normal incidence, hold well below the gap and above the vibrations, and the polarisability is by Clausius and Mossotti's relation. A single permittivity is a mean over directions, and the single index and the reflectance follow from the mean electronic permittivity. The principal indices are listed lowest first, and the birefringence is their spread.", "Tensors have x along a and y in the plane of a and b, and a Born tensor is that of the atom at its site's listed position, with a row for each direction of the field. An element's sites are numbered in the structure's order.", "The listed frequencies are harmonic, at Γ and transverse, with each degenerate set given once. Stability away from Γ wasn't calculated.", "The static permittivity is for a cell that keeps its shape, so it leaves out any part from a piezoelectric strain.", "The values leave out spin–orbit coupling.", "The remaining notes are on the crystal's structure and ground state.", "The gap in r²SCAN is typically 20 to 30% too narrow, by our tests."], "values": {"static_permittivity": 15.1, "electronic_permittivity": 5.48, "ionic_permittivity": 9.6, "refractive_index": 2.34, "principal_refractive_indices": [2.338, 2.343, 2.343], "birefringence": 0.006, "reflectance_below_the_gap": 0.161, "electronic_polarisability_Å3_per_formula_unit": 18.7, "static_permittivity_tensor": [[15.2, 0, 0], [0, 15.2, 0], [0, 0, 14.9]], "electronic_permittivity_tensor": [[5.49, 0, 0], [0, 5.49, 0], [0, 0, 5.46]], "born_charges_e": [{"site": "Li1", "mean": 1.0, "tensor": [[0.83, 0, 0], [0, 1.11, 0], [0, 0, 1.08]]}, {"site": "Li2", "mean": 1.12, "tensor": [[1.25, 0, 0], [0, 0.76, 0], [0, 0, 1.35]]}, {"site": "Li3", "mean": 0.86, "tensor": [[0.8, 0, 0], [0, 0.92, -0.14], [0, -0.08, 0.87]]}, {"site": "Li4", "mean": 0.94, "tensor": [[0.98, -0.1, -0.11], [-0.02, 0.97, -0.04], [-0.07, -0.08, 0.88]]}, {"site": "N", "mean": -2.7, "tensor": [[-2.87, 0, 0], [0, -2.49, 0.06], [0, 0.04, -2.74]]}, {"site": "Te", "mean": -2.23, "tensor": [[-2.16, 0, 0], [0, -2.3, 0], [0, 0, -2.21]]}], "infrared_active_frequencies_cm-1": [78, 102, 112, 132, 187, 230, 260, 263, 305, 320, 343, 344, 359, 374, 377, 399, 415, 448, 452, 483, 522, 543, 583, 607, 630, 634], "permittivity_that_each_adds": [0.79, 0.21, 2.53, 1.18, 0.25, 0.01, 0.25, 0.16, 0.0, 0.34, 0.29, 0.25, 0.44, 0.7, 0.0, 0.08, 0.3, 0.06, 1.38, 0.2, 0.08, 0.0, 0.0, 0.08, 0.02, 0.0], "other_optical_frequencies_cm-1": [103, 190, 223, 228, 260, 265, 279, 300, 359, 382, 431, 445, 448, 459, 475, 521, 556, 566, 570, 648], "highest_polar_longitudinal_frequency_cm-1": 638}, "structure": {"cell": {"a": 7.167, "c": 10.191}, "sites": [["Li", "4a", 0, 0, 0], ["Li", "4a", 0, 0, 0.4178], ["Li", "8b", 0, 0.1542, 0.1845], ["Li", "16c", 0.1861, 0.2456, 0.5476], ["N", "8b", 0, 0.269, 0.3759], ["Te", "4a", 0, 0, 0.7296]], "relaxed_in": "r²SCAN", "starting_structure": "a calculated one from the Materials Project"}, "ground_state": {"method": "r²SCAN", "program": "dft", "energy_above_hull_meV_per_atom": 0, "magnetic_order": "none"}, "notes_on_the_results": {"notes": ["Of the 9.60 that the ions add to the mean permittivity, 2.53 comes from the vibration at 112 cm⁻¹ (kinetic energy 43% Li, 42% Te and 15% N), 1.38 from that at 452 cm⁻¹ (59% Li and 41% N) and 1.18 from that at 132 cm⁻¹ (47% Li, 37% Te and 15% N). The lowest vibration that adds 0.1 or more is at 78 cm⁻¹ (69% Te and 29% Li), and adds 0.79. The polar vibrations' mean frequency, weighted by what each adds and taken over inverse squares, is 144 cm⁻¹.", "The lowest optical vibration's kinetic energy is 69% Te and 29% Li, and the highest one's 99% Li."]}, "run_times": {"this_property": ["r²SCAN DFPT Γ-point phonons, permittivity and Born charges with their ground state (22 atoms, 75 k-points, further k-points of its own for the field's response): 39 s on 16 vCPUs (AMD EPYC)."]}}